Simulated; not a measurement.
{"formula": "Ba2InPuO6", "space_group": "I4/m", "property": "electric field gradients and quadrupole couplings", "method": {"name": "r²SCAN+U (U = 1 eV on Pu)", "program": "dft", "known_error": "In our tests on 74 crystals, none a known magnet or with a U, 83 quadrupole couplings lay typically 10% from the measured ones, but small ones can be far off, and in four salts with nearly degenerate d orbitals Fe's Mössbauer splittings were mostly 1.6 to 3 times too large."}, "notes": ["The gradients are for atoms at rest. Vzz is the tensor's principal value of largest size. A coupling is the size of eQVzz/h, for the isotope's tabulated quadrupole moment Q (Stone, IAEA, INDC(NDS)-0833, 2021). A site's number counts its element's sites in the structure's order.", "Spin–orbit coupling is left out, which can move the gradients at and beside In and Pu. In our tests it moved some heavy elements' by next to nothing, and Bi's in Bi₂Se₃ by over half.", "The gradients are those of the magnetic state, whose order, uneven filling of the orbitals or slight distortion can give a site a gradient or an asymmetry that the structure's symmetry forbids. Where it makes a site's atoms differ, the largest is given. An NQR line leaves out the hyperfine field of that order, which would split it.", "The remaining notes are on the crystal's structure and ground state.", "r²SCAN+U can choose the wrong magnetic order, or give one to a crystal that really has none."], "caution": "The crystal's structure or ground state is in some doubt; see the notes after the results.", "structure": {"cell": {"a": 6.014, "c": 8.611}, "sites": [["Ba", "4d", 0, 0.5, 0.25], ["In", "2a", 0, 0, 0], ["Pu", "2b", 0, 0, 0.5], ["O", "4e", 0, 0, 0.2521], ["O", "8h", 0.2154, 0.2887, 0]], "relaxed_in": "r²SCAN+U (U = 1 eV on Pu)", "starting_structure": "a calculated one from the Alexandria database"}, "values": {"sites": {"Ba": {"Vzz_1e21_V_per_m2": -5.67, "asymmetry": 0.0, "isotope": "137Ba", "quadrupole_coupling_size_MHz": 32.3, "highest_NQR_line_MHz": 16.2}, "In": {"Vzz_1e21_V_per_m2": 0.56, "asymmetry": 0.0, "Vzz_axis": "along c (towards a neighbouring O)", "isotope": "115In", "quadrupole_coupling_size_MHz": 10.5, "highest_NQR_line_MHz": 1.75}, "Pu": {"Vzz_1e21_V_per_m2": null}, "O1": {"Vzz_1e21_V_per_m2": 4.96, "asymmetry": 0.0, "isotope": "17O", "quadrupole_coupling_size_MHz": 3.07, "highest_NQR_line_MHz": 0.921}, "O2": {"Vzz_1e21_V_per_m2": 4.96, "asymmetry": 0.01, "isotope": "17O", "quadrupole_coupling_size_MHz": 3.07, "highest_NQR_line_MHz": 0.921}}}, "ground_state": {"method": "r²SCAN+U", "program": "dft", "energy_above_hull_meV_per_atom": 0, "magnetic_order": "antiferromagnetic"}, "notes_on_the_results": {"notes": ["In 10²¹ V/m², Vzz comes out as +0.77 (asymmetry 0.00) at Pu. That isn't given as a value, since the f shell may be partly filled, and this calculation can't be relied on for which of its orbitals are filled.", "By Löwdin's projections, In's p orbital along the axis of Vzz holds 0.41 electrons, and the two across it 0.41 each on average. These counts move charge from anions to cations, so they compare only between sites with like neighbours, and to about 0.03 electron. In our tests an imbalance of under 0.2 electron followed the gradient poorly.", "The remaining notes are on the crystal's structure and ground state.", "The ground state's moments on plutonium are the spins alone, without the orbital moments that spin–orbit coupling brings. The real moments on plutonium, and their order, may be quite different, or they may vanish.", "The electrons with a U may settle in several states, and this is the lowest that a search found in this cell."]}, "run_times": {"this_property": ["r²SCAN+U single point with electric field gradients (20 atoms, 108 k-points, spin-polarised): 51 s on 16 vCPUs (Intel Xeon).", "r²SCAN+U single point (20 atoms, 108 k-points, spin-polarised): 41 s on 16 vCPUs (Intel Xeon).", "Together these used 25 vCPU-minutes."]}}